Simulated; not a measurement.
{"material": "amorphous LuScO₃ on 4H-SiC", "family": "amorphous insulators on GaN and silicon carbide", "design": {"channel": "4H-SiC", "host": "Lu", "guest": "Sc", "share": 0.5, "nitrogen": 0}, "what": "one cell of amorphous LuScO₃", "formula": "Lu21Sc21O63", "method": "Quenched from the melt with the learned potential PET-MAD, which also gave the vibrations, and relaxed with its cell in r²SCAN (our DFT code). The gap with vibrations is from one snapshot, so its difference from the gap at rest is noisy. A gap is at Γ. It passes over one filled level for every 20 anions, and up to as many empty ones that are spread over fewer than ten atoms. The optical permittivity is from r²SCAN in VASP.", "check_against_measurements": {"summary": "Barriers for holes were compared with 18 photoemission values from three groups, mostly of simple oxides on GaN. A change of insulator within one group's values was 0.63 eV off, against 1.03 eV for predicting no change, but among the metal oxides alone it was hardly better than predicting no change. Barriers for electrons failed the same check (1.6 eV off, no better than no change), and oxynitrides, the interface's own dipole and the other properties are unchecked.", "properties": {"barrier for holes": {"bar": "missed, with an error in a change of 0.63 eV, where 0.5 was allowed and predicting no change gives 1.03", "least_change_taken_as_resolved": "0.65 eV"}}, "failed": {"barrier for electrons": "an error in a change of 1.63 eV, against a bar of 0.50 and 1.60 for predicting no change"}}, "known_limit": "Against 12 measured cases on GaN and SiC, ten of this method's conduction edges were within about 0.8 eV, as often high as low. MgO's was about 3 eV too low, and that of an oxide of Al and Ti 1.5 eV too high. So a change in the barrier for electrons between insulators was no better than predicting none.", "caveats": ["By our own rule, a cell is partly crystallised if its cations' strongest Bragg peak is over half a perfect crystal's. Glassy ones have 0.15 to 0.4 of it, and some lie between.", "The hybrid's gaps of these glasses can miss those of real films by about 2 eV either way. Silica's is 9.9 eV against a measured 8.9 (Afanas'ev and Stesmans, 2000), and MgO's barriers on GaN are 2.3 eV for holes and 0.1 for electrons, against a measured 1.2 and 2.8 (Supardan and colleagues, 2019)."], "quench_ps": 13.8, "partly_crystallised": false, "density_g_cm3": 6.668, "optical_permittivity_zz": 3.92, "gap_ev": {"r2scan": 4.015, "hse06": 5.114, "dielectric_dependent_pbe0": 5.902, "dielectric_dependent_pbe0_with_vibrations": 5.575}, "cations": {"Lu": {"anions_around": 6.429, "median_bond_angstrom": 2.251}, "Sc": {"anions_around": 5.571, "median_bond_angstrom": 2.095}}, "largest_force_left_ev_angstrom": 0.038, "structure_from_learned_potential": {"lattice_angstrom": [[11.19, 0.0, 0.0], [0.0, 11.19, 0.0], [0.0, 0.0, 11.19]], "sites_fractional": [["O", 0.1805, 0.0706, 0.7837], ["O", 0.3004, 0.8489, 0.033], ["O", 0.6785, 0.8644, 0.8162], ["O", 0.7409, 0.7288, 0.1589], ["O", 0.5765, 0.1087, 0.9816], ["O", 0.9644, 0.8662, 0.199], ["Sc", 0.3696, 0.4244, 0.2373], ["Sc", 0.9049, 0.5895, 0.4857], ["Sc", 0.3862, 0.2629, 0.4914], ["O", 0.6347, 0.9683, 0.4543], ["Lu", 0.2634, 0.1891, 0.1373], ["O", 0.5191, 0.765, 0.9906], ["O", 0.8117, 0.2336, 0.519], ["Sc", 0.9785, 0.2787, 0.4522], ["Sc", 0.7045, 0.7592, 0.9732], ["O", 0.4296, 0.23, 0.7105], ["Lu", 0.7088, 0.9154, 0.24], ["Sc", 0.1894, 0.4553, 0.5341], ["O", 0.1322, 0.811, 0.78], ["O", 0.1941, 0.7089, 0.2055], ["Lu", 0.374, 0.4253, 0.763], ["Lu", 0.7163, 0.4319, 0.9339], ["Lu", 0.1902, 0.1031, 0.3996], ["O", 0.3302, 0.007, 0.2282], ["O", 0.2445, 0.521, 0.3626], ["O", 0.3674, 0.4289, 0.5664], ["Lu", 0.821, 0.4293, 0.2009], ["O", 0.2337, 0.6392, 0.5777], ["O", 0.3939, 0.7708, 0.4275], ["O", 0.8744, 0.9255, 0.5817], ["Lu", 0.3341, 0.6661, 0.0108], ["O", 0.6941, 0.3044, 0.2959], ["O", 0.4149, 0.5628, 0.1362], ["O", 0.9625, 0.437, 0.929], ["Sc", 0.2261, 0.928, 0.8844], ["O", 0.8085, 0.8038, 0.3829], ["Lu", 0.4452, 0.6083, 0.5174], ["O", 0.3523, 0.0722, 0.5013], ["O", 0.7868, 0.2973, 0.068], ["Lu", 0.9403, 0.8112, 0.745], ["O", 0.1737, 0.28, 0.4917], ["O", 0.334, 0.2549, 0.3201], ["O", 0.9577, 0.5702, 0.1429], ["Sc", 0.9871, 0.6098, 0.9535], ["Lu", 0.6343, 0.2906, 0.6769], ["Lu", 0.4548, 0.9456, 0.3706], ["Lu", 0.6206, 0.2203, 0.1382], ["O", 0.4458, 0.2895, 0.1091], ["O", 0.023, 0.6493, 0.3731], ["O", 0.3703, 0.6221, 0.8114], ["Sc", 0.721, 0.836, 0.5416], ["O", 0.5659, 0.2567, 0.4896], ["Lu", 0.5713, 0.6402, 0.202], ["Sc", 0.9231, 0.9203, 0.0297], ["O", 0.1767, 0.4494, 0.7278], ["O", 0.5599, 0.358, 0.8532], ["O", 0.5853, 0.0723, 0.2495], ["O", 0.1051, 0.1029, 0.2273], ["O", 0.9657, 0.3222, 0.2785], ["O", 0.6762, 0.6132, 0.8614], ["O", 0.8919, 0.0955, 0.0104], ["O", 0.9161, 0.9923, 0.8092], ["Sc", 0.8845, 0.1033, 0.6486], ["Lu", 0.2108, 0.7286, 0.4062], ["O", 0.8263, 0.6897, 0.6134], ["O", 0.0934, 0.9634, 0.002], ["O", 0.5127, 0.5182, 0.3527], ["O", 0.0926, 0.2311, 0.0238], ["Sc", 0.4426, 0.2254, 0.9305], ["O", 0.9979, 0.6168, 0.7671], ["Lu", 0.7289, 0.0386, 0.886], ["Sc", 0.6427, 0.4194, 0.4224], ["O", 0.7344, 0.927, 0.0497], ["Sc", 0.9586, 0.1859, 0.1503], ["O", 0.8929, 0.7652, 0.9359], ["O", 0.1421, 0.907, 0.3829], ["O", 0.7198, 0.1315, 0.7221], ["Sc", 0.1234, 0.5472, 0.2288], ["Sc", 0.6946, 0.1457, 0.4001], ["O", 0.3368, 0.0879, 0.9897], ["O", 0.3895, 0.9187, 0.783], ["Lu", 0.1696, 0.9029, 0.1743], ["O", 0.9934, 0.4448, 0.5402], ["Sc", 0.1494, 0.3959, 0.9731], ["O", 0.6003, 0.479, 0.5885], ["O", 0.0157, 0.1041, 0.4898], ["O", 0.673, 0.5085, 0.1037], ["O", 0.8329, 0.0685, 0.2966], ["O", 0.9774, 0.2245, 0.7451], ["Lu", 0.3381, 0.0696, 0.6897], ["Lu", 0.9717, 0.4139, 0.7377], ["Sc", 0.7014, 0.5851, 0.6913], ["Lu", 0.5076, 0.776, 0.7917], ["O", 0.1633, 0.5885, 0.9577], ["Lu", 0.4597, 0.953, 0.0755], ["Sc", 0.0345, 0.1217, 0.8821], ["O", 0.5321, 0.838, 0.2279], ["O", 0.5787, 0.7187, 0.617], ["O", 0.3026, 0.3394, 0.9125], ["Sc", 0.8921, 0.708, 0.2451], ["Lu", 0.9504, 0.9493, 0.3962], ["O", 0.7776, 0.4224, 0.7401], ["Sc", 0.1825, 0.6396, 0.7526], ["O", 0.2096, 0.4077, 0.1452], ["O", 0.7833, 0.5334, 0.3691]]}, "structure_after_r2scan": {"lattice_angstrom": [[11.192, -0.076, 0.155], [-0.076, 11.198, -0.056], [0.155, -0.056, 11.183]], "sites_fractional": [["O", 0.1843, 0.0692, 0.7844], ["O", 0.2985, 0.8478, 0.0317], ["O", 0.6842, 0.8644, 0.8173], ["O", 0.7407, 0.7342, 0.162], ["O", 0.5722, 0.1049, 0.9842], ["O", 0.9638, 0.8634, 0.1986], ["Sc", 0.3631, 0.4274, 0.2417], ["Sc", 0.9054, 0.585, 0.4844], ["Sc", 0.3926, 0.2615, 0.4927], ["O", 0.6343, 0.9725, 0.46], ["Lu", 0.2634, 0.1884, 0.1374], ["O", 0.5176, 0.7653, 0.9945], ["O", 0.8109, 0.2342, 0.5234], ["Sc", 0.9777, 0.2796, 0.449], ["Sc", 0.7051, 0.7566, 0.9756], ["O", 0.43, 0.2304, 0.6973], ["Lu", 0.7123, 0.9167, 0.2405], ["Sc", 0.1892, 0.4533, 0.5342], ["O", 0.1317, 0.809, 0.7846], ["O", 0.1995, 0.7078, 0.2046], ["Lu", 0.3732, 0.4219, 0.7597], ["Lu", 0.6989, 0.4368, 0.9277], ["Lu", 0.1916, 0.1031, 0.4046], ["O", 0.3317, 0.0063, 0.2296], ["O", 0.2409, 0.522, 0.3619], ["O", 0.3677, 0.4291, 0.5621], ["Lu", 0.8216, 0.4259, 0.1843], ["O", 0.2352, 0.6389, 0.5768], ["O", 0.3962, 0.7715, 0.4276], ["O", 0.8751, 0.9262, 0.5857], ["Lu", 0.3331, 0.6642, 0.0132], ["O", 0.6974, 0.3061, 0.2897], ["O", 0.415, 0.5606, 0.1345], ["O", 0.9672, 0.4338, 0.933], ["Sc", 0.2272, 0.9272, 0.8859], ["O", 0.8042, 0.8078, 0.3851], ["Lu", 0.4443, 0.612, 0.5197], ["O", 0.353, 0.0723, 0.5], ["O", 0.7613, 0.3031, 0.0491], ["Lu", 0.9397, 0.8085, 0.7465], ["O", 0.1677, 0.2803, 0.4889], ["O", 0.3377, 0.2571, 0.322], ["O", 0.9596, 0.5719, 0.1432], ["Sc", 0.9888, 0.6074, 0.9549], ["Lu", 0.6405, 0.2895, 0.6693], ["Lu", 0.4565, 0.9481, 0.3717], ["Lu", 0.6117, 0.2197, 0.1396], ["O", 0.4423, 0.2906, 0.1046], ["O", 0.0226, 0.6526, 0.3731], ["O", 0.3711, 0.6207, 0.8094], ["Sc", 0.7201, 0.8407, 0.5456], ["O", 0.5706, 0.26, 0.4847], ["Lu", 0.5668, 0.6453, 0.201], ["Sc", 0.924, 0.9181, 0.0288], ["O", 0.1763, 0.4484, 0.7262], ["O", 0.5504, 0.3584, 0.8442], ["O", 0.5888, 0.0736, 0.2562], ["O", 0.1079, 0.098, 0.2343], ["O", 0.9604, 0.3203, 0.2736], ["O", 0.6619, 0.6189, 0.8554], ["O", 0.8921, 0.0959, 0.0186], ["O", 0.9192, 0.9903, 0.8161], ["Sc", 0.8867, 0.1042, 0.6505], ["Lu", 0.2128, 0.7282, 0.4066], ["O", 0.8289, 0.6902, 0.6117], ["O", 0.0944, 0.9655, 0.0057], ["O", 0.5125, 0.5239, 0.3513], ["O", 0.0956, 0.2272, 0.0307], ["Sc", 0.4418, 0.224, 0.93], ["O", 0.9985, 0.6138, 0.7682], ["Lu", 0.7322, 0.0406, 0.891], ["Sc", 0.6434, 0.4256, 0.414], ["O", 0.7344, 0.926, 0.0491], ["Sc", 0.9646, 0.1728, 0.1629], ["O", 0.8917, 0.761, 0.9367], ["O", 0.1417, 0.9045, 0.3871], ["O", 0.7214, 0.1336, 0.7273], ["Sc", 0.121, 0.5498, 0.2292], ["Sc", 0.6972, 0.1474, 0.3985], ["O", 0.3351, 0.086, 0.9894], ["O", 0.3938, 0.9165, 0.7847], ["Lu", 0.1693, 0.9009, 0.1756], ["O", 0.9929, 0.4437, 0.5396], ["Sc", 0.1486, 0.3926, 0.9767], ["O", 0.6043, 0.4799, 0.5829], ["O", 0.0121, 0.1051, 0.4909], ["O", 0.6789, 0.5243, 0.0976], ["O", 0.8394, 0.0692, 0.2974], ["O", 0.9789, 0.2234, 0.7506], ["Lu", 0.3432, 0.0646, 0.6889], ["Lu", 0.9719, 0.4129, 0.7403], ["Sc", 0.7005, 0.5868, 0.6875], ["Lu", 0.5124, 0.774, 0.7953], ["O", 0.1643, 0.5863, 0.9576], ["Lu", 0.4596, 0.9504, 0.0743], ["Sc", 0.0367, 0.1216, 0.8852], ["O", 0.5332, 0.8417, 0.2273], ["O", 0.58, 0.7202, 0.6162], ["O", 0.3001, 0.3338, 0.9091], ["Sc", 0.886, 0.705, 0.2484], ["Lu", 0.9519, 0.9472, 0.3982], ["O", 0.7771, 0.4264, 0.7396], ["Sc", 0.1849, 0.6385, 0.7542], ["O", 0.2079, 0.4082, 0.1472], ["O", 0.7896, 0.5346, 0.36]]}, "run_times": ["r²SCAN and HSE06 on the channel's crystal in our DFT code (8 atoms): 8 s on 16 vCPUs (Intel Xeon).", "melt, quench and vibrations of the glass with PET-MAD, 6 runs (105 atoms): 1,645 to 2,265 s each on 4 vCPUs (AMD EPYC).", "r²SCAN relaxation of the glass in our DFT code, 6 runs (105 atoms): 235 to 772 s each on 16 vCPUs (AMD EPYC, Intel Xeon).", "levels of the glass in our DFT code, once with HSE06 and twice with dielectric-dependent PBE0, 6 runs (105 atoms): 438 to 767 s each on 16 vCPUs (AMD EPYC, Intel Xeon).", "melt and quench of the insulator on the channel with PET-MAD, 10 runs (275 atoms): 1,118 to 1,828 s each on 16 vCPUs (AMD EPYC).", "r²SCAN relaxation of the stack in our DFT code, 10 runs (371 atoms): 284 to 699 s each on 16 vCPUs (AMD EPYC, Intel Xeon)."]}